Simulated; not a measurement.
{"material": "amorphous SiO₂/largely crystalline HfO₂ with an oxide layer of 75% Dy and 25% Sm", "family": "dipole layers between amorphous silica and largely crystalline hafnia", "design": {"dopant": "Dy", "codopant": "Sm", "share": 25}, "added_cations_1e14_per_cm2": {"Dy": 5.44, "Sm": 1.81}, "method": "Learned potentials made this structure. NEP89 quenched the two films, and PET-MAD relaxed them, and then, with every mass set to 25 u, melted the middle of the stack at 5000 K, held it at 3200 K for 4.5 ps, cooled it to 1400 K in 9 ps and then to 100 K, and relaxed it. r²SCAN in our DFT code at 500 eV (PAW, Γ point, dipole correction) then relaxed it for up to 12 steps, towards 0.12 eV/Å. Atoms tagged 0 stayed where the potentials put them, and those tagged 2 moved as one body. The undoped stacks' and crystalline oxides' values were calculated beforehand in our DFT code, with the same PAW files. A threshold shift is the vacuum step of a blank, which is the same stack with a layer of HfO₂, less this stack's. The learned potential is poor for open 4f shells, so it melted Y in place of Dy, and only the DFT relaxation tells the two apart. There Dy is trivalent, with its 4f electrons held in the core, so their levels are left out of the gap. The learned potential is poor for open 4f shells, so it melted Y in place of Sm, and only the DFT relaxation tells the two apart. There Sm is trivalent, with its 4f electrons held in the core, so their levels are left out of the gap.", "check_against_measurements": "This method missed its check: for six elements, differences between mean shifts were 0.32 V off, where 0.25 was allowed and predicting no change gives 0.44. That supports a large change's direction, and not its size. The other quantities are unchecked. Measured with Dy alone, in other stacks: about −0.25 V from a 1 nm cap, of which an unknown share reached the interface (Van Elshocht et al., Journal of Vacuum Science and Technology B 27, 209, 2009). No measured shift was compared for Sm.", "limits": "There is no silicon channel, gate metal or fixed charge, and the layer was put at the interface by hand. The potentials have no explicit long-range electrostatics. PET-MAD's energies favour large dipoles more than r²SCAN's do, so it probably exaggerates differences between layers. The slab's free faces can set its gap. The melt's height is fixed by an assumed volume for each oxide, which the added thickness mostly repeats.", "note": "This is one small glass. Its step scatters from glass to glass by 0.6 to 1.2 V, depending on the layer, so only the mean of many is a prediction. A state's shares are as our DFT code divides it among the atoms, and another division would give other shares.", "caution": "Some of these results are doubtful; see the notes after them.", "zero_of_the_shifts": "The blank only adds HfO₂ to HfO₂, which should shift nothing, yet its vacuum step lies 0.26 ± 0.05 V from that of the stack with no layer, for an unknown cause. So the zero of these shifts is unsure by about that much, and those from the blank were mostly more negative than the measured ones.", "threshold_shift_of_all_cells_V": {"mean": -0.396, "standard_error": 0.062, "cells": 128, "mean_from_the_stack_with_no_layer": -0.131}, "r2SCAN": {"vacuum_step_hafnia_less_silica_eV": -0.435, "slab_gap_eV": 4.102, "highest_filled_state_shares": {"O": 0.94, "Si": 0.0, "Hf": 0.01, "Dy": 0.05, "Sm": 0.0}, "lowest_empty_state_shares": {"O": 0.41, "Si": 0.01, "Hf": 0.57, "Dy": 0.01, "Sm": 0.0}, "threshold_shift_V": -1.124, "largest_force_left_eV_per_angstrom": 0.501, "dopants": {"Dy": {"effective_coordination_number": 5.52, "oxygen_bond_angstrom": 2.272, "share_of_its_oxygens_on_Si": 0.39, "share_of_its_oxygens_on_Hf": 0.68}, "Sm": {"effective_coordination_number": 5.63, "oxygen_bond_angstrom": 2.348, "share_of_its_oxygens_on_Si": 0.42, "share_of_its_oxygens_on_Hf": 0.83}}, "Si_O_Si_bridges": 42, "oxygens_on_one_Si": 12, "O_O_bonds": 0}, "structure_from_the_learned_potentials": {"cell_angstrom": [10.5, 10.5, 29.0], "elements": "O O Si O O O O Si Si O O Si O O O Si O O Si Si Si O O Si O O O Si O O Si Si O O O O O Si Si O O O Si Si O O Si O O Si O O O O O O O O O Si O Si Si O O O O Si Si O O Si O Hf O Hf O Hf Hf O O Hf Hf O O O O Hf O O O O O O O Hf O Hf O Hf O Hf O O Hf O O Hf O O O Hf O Hf O O O O O Hf O O O Hf O O O O Hf Hf O Hf Hf Hf O O O Hf O O O O O Hf O O O Dy O O O O Dy Dy Sm O Sm O O Dy O O Dy Dy", "tags": "01110100010100111001001000001100110001001010111011101010000110101111011111221112112122221122211211111212211122222222111112111212122112122221122211111111111111111111", "positions_angstrom": [[2.293, 9.936, 7.164], [7.712, 0.646, 10.131], [5.746, 7.915, 11.973], [3.38, 4.918, 11.091], [10.026, 10.475, 7.369], [9.426, 6.255, 12.537], [7.614, 9.796, 6.06], [3.198, 8.731, 6.57], [0.568, 2.601, 8.637], [1.656, 8.084, 11.817], [9.346, 1.275, 5.272], [0.67, 8.27, 10.537], [1.461, 1.271, 8.645], [9.196, 4.045, 5.404], [5.345, 1.736, 12.367], [6.537, 6.432, 9.691], [7.376, 7.717, 12.381], [6.15, 9.936, 8.216], [1.002, 10.329, 8.064], [6.506, 2.809, 12.691], [3.392, 6.002, 7.446], [3.493, 7.612, 7.722], [7.083, 2.57, 14.221], [0.441, 7.893, 5.769], [5.853, 1.203, 6.254], [0.282, 7.858, 7.411], [1.754, 5.787, 7.512], [6.083, 5.442, 6.711], [8.11, 6.528, 10.098], [4.956, 0.285, 10.335], [0.398, 6.431, 8.222], [9.341, 2.633, 6.193], [5.91, 5.154, 10.45], [3.775, 2.594, 10.256], [2.081, 8.043, 5.498], [0.166, 2.857, 7.095], [4.703, 9.292, 6.088], [3.129, 3.984, 9.722], [6.062, 10.117, 6.6], [10.09, 9.16, 5.188], [2.877, 0.842, 12.096], [6.029, 2.026, 8.715], [4.896, 5.166, 11.702], [9.2, 10.286, 5.964], [0.991, 9.413, 9.447], [1.562, 3.732, 9.321], [0.493, 8.669, 15.628], [9.614, 5.577, 7.626], [9.772, 1.171, 11.883], [4.185, 1.369, 11.275], [9.71, 2.459, 9.592], [6.267, 6.156, 8.154], [4.841, 6.614, 12.41], [4.55, 5.86, 6.245], [1.417, 9.741, 14.821], [10.116, 6.56, 5.258], [7.469, 5.895, 5.938], [5.995, 3.833, 6.715], [8.076, 2.392, 7.173], [6.255, 0.56, 9.399], [5.086, 9.138, 12.703], [9.087, 5.544, 6.049], [8.768, 1.76, 10.792], [3.85, 4.76, 8.416], [9.631, 8.456, 11.066], [0.915, 3.894, 12.789], [5.844, 7.779, 10.329], [8.698, 7.199, 11.452], [6.465, 2.39, 7.197], [7.708, 2.799, 11.592], [0.596, 6.768, 9.777], [7.788, 3.46, 15.433], [6.169, 4.435, 20.195], [8.282, 0.026, 19.725], [4.628, 0.554, 21.802], [8.12, 1.816, 23.381], [9.727, 9.567, 16.088], [1.05, 5.345, 19.527], [2.414, 0.548, 16.283], [6.366, 2.967, 23.81], [2.84, 9.524, 20.155], [1.321, 8.606, 19.101], [9.866, 4.402, 22.279], [9.366, 1.821, 19.569], [4.627, 5.804, 21.797], [9.873, 0.525, 23.755], [1.116, 0.559, 21.798], [4.622, 7.063, 23.378], [3.3, 7.813, 14.923], [7.816, 5.379, 18.223], [9.876, 8.217, 23.808], [8.123, 8.532, 21.995], [4.625, 8.531, 21.99], [6.333, 10.029, 20.211], [7.971, 7.323, 16.595], [4.621, 1.816, 23.381], [5.345, 1.973, 18.847], [4.714, 6.045, 19.678], [4.903, 7.317, 17.31], [8.063, 9.271, 16.994], [4.615, 4.897, 17.942], [1.118, 1.817, 23.38], [4.356, 10.108, 17.66], [1.117, 3.283, 21.989], [1.119, 7.067, 23.375], [6.582, 9.854, 15.797], [1.347, 3.073, 18.62], [0.9, 1.339, 19.678], [6.376, 0.526, 23.753], [4.62, 3.278, 21.986], [2.869, 5.774, 23.74], [9.873, 9.654, 22.282], [8.116, 5.809, 21.798], [2.868, 4.397, 22.276], [8.117, 3.282, 21.991], [1.111, 5.807, 21.795], [1.981, 5.15, 15.118], [2.98, 4.57, 20.13], [7.395, 5.024, 15.175], [6.419, 6.004, 16.772], [3.983, 10.499, 15.143], [2.87, 8.214, 23.806], [1.349, 0.158, 18.115], [4.494, 0.191, 19.603], [9.672, 4.705, 20.118], [6.371, 5.774, 23.754], [1.048, 5.422, 17.596], [6.37, 8.216, 23.812], [4.918, 8.645, 15.761], [6.376, 9.649, 22.284], [8.128, 0.559, 21.8], [3.602, 3.112, 18.713], [8.334, 6.616, 19.715], [6.369, 4.401, 22.281], [10.442, 7.153, 19.562], [9.868, 2.968, 23.808], [2.87, 0.525, 23.749], [8.122, 7.064, 23.382], [2.869, 2.966, 23.806], [6.352, 7.074, 19.801], [8.337, 8.63, 18.909], [1.122, 8.534, 21.984], [9.866, 5.775, 23.75], [2.873, 9.65, 22.281], [1.399, 1.824, 15.202], [7.596, 0.572, 17.94], [2.994, 1.624, 19.929], [8.246, 6.89, 14.39], [6.067, 7.159, 15.032], [10.5, 7.388, 14.771], [2.649, 6.97, 19.181], [6.931, 3.114, 16.793], [0.862, 3.673, 16.262], [5.64, 1.232, 16.635], [2.991, 9.303, 13.225], [3.455, 2.236, 16.902], [7.64, 3.317, 19.007], [9.352, 3.318, 15.621], [10.25, 9.887, 20.121], [0.958, 1.885, 12.986], [5.611, 4.181, 12.762], [1.344, 8.267, 17.018], [1.173, 5.881, 13.214], [2.739, 6.466, 16.668]]}, "structure_after_r2SCAN": {"cell_angstrom": [10.5, 10.5, 29.0], "elements": "O O Si O O O O Si Si O O Si O O O Si O O Si Si Si O O Si O O O Si O O Si Si O O O O O Si Si O O O Si Si O O Si O O Si O O O O O O O O O Si O Si Si O O O O Si Si O O Si O Hf O Hf O Hf Hf O O Hf Hf O O O O Hf O O O O O O O Hf O Hf O Hf O Hf O O Hf O O Hf O O O Hf O Hf O O O O O Hf O O O Hf O O O O Hf Hf O Hf Hf Hf O O O Hf O O O O O Hf O O O Dy O O O O Dy Dy Sm O Sm O O Dy O O Dy Dy", "tags": "01110100010100111001001000001100110001001010111011101010000110101111011111221112112122221122211211111212211122222222111112111212122112122221122211111111111111111111", "positions_angstrom": [[2.293, 9.936, 7.164], [7.703, 0.648, 10.111], [5.927, 7.847, 12.006], [3.29, 4.908, 11.12], [10.026, 10.475, 7.369], [9.682, 6.249, 12.343], [7.614, 9.796, 6.06], [3.198, 8.731, 6.57], [0.568, 2.601, 8.637], [1.691, 8.025, 11.662], [9.346, 1.275, 5.272], [0.664, 8.244, 10.46], [1.461, 1.271, 8.645], [9.196, 4.045, 5.404], [5.386, 1.84, 12.278], [6.565, 6.422, 9.68], [7.545, 7.587, 12.282], [6.15, 9.936, 8.216], [1.002, 10.329, 8.064], [6.551, 2.923, 12.577], [3.392, 6.002, 7.446], [3.493, 7.612, 7.722], [7.227, 2.688, 14.05], [0.441, 7.893, 5.769], [5.853, 1.203, 6.254], [0.282, 7.858, 7.411], [1.754, 5.787, 7.512], [6.083, 5.442, 6.711], [8.152, 6.382, 10.015], [4.938, 0.304, 10.338], [0.398, 6.431, 8.222], [9.341, 2.633, 6.193], [5.822, 5.178, 10.393], [3.894, 2.684, 10.125], [2.081, 8.043, 5.498], [0.166, 2.857, 7.095], [4.703, 9.292, 6.088], [3.117, 4.014, 9.695], [6.062, 10.117, 6.6], [10.09, 9.16, 5.188], [2.854, 1.084, 11.94], [6.029, 2.026, 8.715], [4.846, 5.211, 11.667], [9.2, 10.286, 5.964], [1.033, 9.406, 9.416], [1.552, 3.73, 9.342], [0.666, 8.799, 15.095], [9.614, 5.577, 7.626], [9.687, 1.181, 11.865], [4.22, 1.506, 11.192], [9.712, 2.464, 9.566], [6.267, 6.156, 8.154], [4.754, 6.702, 12.25], [4.55, 5.86, 6.245], [1.416, 9.952, 14.233], [10.116, 6.56, 5.258], [7.469, 5.895, 5.938], [5.995, 3.833, 6.715], [8.076, 2.392, 7.173], [6.251, 0.558, 9.395], [5.4, 9.103, 12.822], [9.087, 5.544, 6.049], [8.741, 1.788, 10.748], [3.85, 4.76, 8.416], [9.608, 8.445, 10.889], [0.733, 3.858, 13.329], [5.979, 7.805, 10.341], [8.818, 7.09, 11.31], [6.465, 2.39, 7.197], [7.693, 2.908, 11.424], [0.608, 6.721, 9.761], [7.92, 3.674, 15.219], [6.195, 4.782, 19.726], [8.341, 0.334, 19.24], [4.672, 0.887, 21.332], [8.164, 2.149, 22.911], [9.62, 9.305, 15.212], [1.086, 5.647, 19.011], [2.57, 0.614, 16.008], [6.41, 3.3, 23.34], [2.891, 9.86, 19.723], [1.375, 8.931, 18.702], [9.91, 4.734, 21.809], [9.456, 2.098, 19.169], [4.671, 6.136, 21.327], [9.917, 0.858, 23.285], [1.161, 0.892, 21.328], [4.666, 7.396, 22.908], [3.348, 8.011, 14.519], [7.864, 5.723, 17.768], [9.92, 8.549, 23.338], [8.167, 8.865, 21.525], [4.669, 8.863, 21.52], [6.4, 10.374, 19.734], [7.801, 7.639, 16.233], [4.665, 2.149, 22.911], [5.399, 2.294, 18.377], [4.787, 6.352, 19.236], [5.026, 7.559, 16.71], [8.148, 9.56, 16.482], [4.611, 5.218, 17.48], [1.162, 2.149, 22.91], [4.295, 10.515, 17.298], [1.161, 3.616, 21.518], [1.163, 7.4, 22.905], [6.608, 10.102, 15.401], [1.423, 3.379, 18.137], [0.964, 1.673, 19.257], [6.421, 0.858, 23.283], [4.664, 3.61, 21.516], [2.914, 6.107, 23.27], [9.917, 9.986, 21.812], [8.16, 6.142, 21.328], [2.913, 4.73, 21.806], [8.162, 3.615, 21.52], [1.156, 6.14, 21.325], [2.469, 5.252, 14.802], [3.022, 4.889, 19.655], [7.87, 5.228, 14.809], [6.425, 6.065, 16.279], [4.052, 10.636, 14.729], [2.914, 8.547, 23.336], [1.363, 0.414, 17.768], [4.551, 0.57, 19.198], [9.717, 5.01, 19.64], [6.415, 6.107, 23.284], [1.055, 5.722, 17.082], [6.414, 8.548, 23.342], [5.156, 8.708, 15.048], [6.42, 9.982, 21.814], [8.172, 0.891, 21.33], [3.636, 3.424, 18.209], [8.366, 6.966, 19.239], [6.413, 4.734, 21.811], [10.484, 7.46, 19.067], [9.912, 3.3, 23.338], [2.914, 0.857, 23.279], [8.166, 7.396, 22.912], [2.913, 3.298, 23.336], [6.398, 7.43, 19.362], [8.423, 8.969, 18.399], [1.166, 8.866, 21.514], [9.911, 6.108, 23.28], [2.917, 9.982, 21.811], [1.304, 1.822, 15.125], [7.712, 0.904, 17.418], [3.053, 1.981, 19.495], [8.643, 7.143, 14.245], [6.205, 7.085, 14.466], [10.962, 7.332, 14.457], [2.693, 7.285, 18.694], [6.731, 3.665, 16.359], [0.99, 3.879, 15.748], [5.65, 1.493, 16.197], [3.104, 9.416, 12.782], [3.512, 2.441, 16.435], [7.768, 3.613, 18.554], [9.318, 3.279, 15.81], [10.284, 10.174, 19.693], [0.89, 1.793, 13.023], [5.609, 4.268, 12.722], [1.456, 8.703, 16.548], [1.44, 5.848, 13.011], [2.854, 6.748, 16.288]]}, "notes_on_the_results": {"known_limit": "Where our DFT code holds a lanthanide's 4f shell in the core, it uses pslibrary's PAW files with an added f projector. That projector was set by agreement with VASP, so a repeat in VASP isn't wholly independent. "}, "run_times": ["melt and quench of 2 cells with the learned potential PET-MAD, 64 runs (164 atoms): 2,102 to 5,793 s each on 4 vCPUs (AMD EPYC, Intel Xeon).", "r²SCAN relaxation in our DFT code, 128 runs (164 atoms): 162 to 1,256 s each on 16 vCPUs (AMD EPYC, Intel Xeon).", "HSE06 single point in our DFT code, 4 runs (164 atoms): 432 to 1,277 s each on 16 vCPUs (AMD EPYC, Intel Xeon)."]}